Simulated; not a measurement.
{"formula": "ZnTe", "space_group": "F-43m", "property": "a dopant's or impurity's charge states, levels and formation energy", "of": {"defect": "interstitial F"}, "series": ["Guests between the atoms in ZnTe (F-43m)", "F between the atoms in different crystals"], "results": {"r²SCAN+rVV10": {"method": {"name": "r²SCAN+rVV10 supercell at one k-point, searched from several starting structures in PBEsol, corrected for its size, and set against HSE06's band edges, with the energies of the states that are stable or nearly so from a larger supercell of 128 atoms", "program": "VASP 6.6.1 for the supercells and the alignment of the band edges, and our DFT code for the host's permittivities, gap in HSE06 and competing phases, with our own scripts for the search, the relaxations and the size correction", "known_error": "As it's run here, against 10 measured levels of interstitials (all in Si or Ge), this method was 0.08 eV off on average, or 7% of the gap (18% at worst), where guessing mid-gap is 27% off. Any that it didn't find in the gap (2) count as at its edge. That passed our mark. The tests of the method as it's run here weren't blind: the calculation, and our rules for which values count, were refined after results on those cases had been seen, though nothing was fitted to them. Formation energies were checked only for 8 interstitial 3d metals in Si, and were 0.43 eV (16%) from measured ones on average, and mostly too low.", "formation_energies": "They are VASP's, all raised by 0.03 eV, which is our DFT code's difference from it on single points at a charge of −1, each with its own elements. That is because VASP's PAW files here are lighter."}, "values": {"host_band_gap_in_HSE06_eV": 2.32, "stable_charges": [1, -1], "transition_levels": [{"charges": "+1/-1", "above_valence_band_eV": 0.27, "below_conduction_band_eV": 2.06}], "formation_energy_with_fermi_level_at_valence_band_top_eV": {"+1": 1.41, "-1": 1.94}, "formation_energy_with_fermi_level_in_mid_gap_eV": 0.78, "growth_for_these_energies": {"favours_the_defect": "most", "chemical_potentials_from_elements_at_0_K_eV": {"F": -3.41}, "in_equilibrium_with": ["elemental Te", "solid ZnF₂ from the Materials Project"]}}, "bader_charges": {"method": "Bader's partition of r²SCAN+rVV10's density in our DFT code, on VASP's structures and spins, in units of e. They are usually much smaller than formal charges.", "by_the_cell's_charge": {"+1": {"guest": -0.74, "nearest_neighbours": [{"element": "Zn", "count": 1, "mean_charge": 0.75, "in_the_perfect_crystal": 0.6}, {"element": "Te", "count": 1, "mean_charge": 0.14, "in_the_perfect_crystal": -0.6}]}, "−1": {"guest": -0.84, "nearest_neighbours": [{"element": "Zn", "count": 3, "mean_charge": 0.74, "in_the_perfect_crystal": 0.6}]}}}, "second_code": {"method": "Our DFT code repeated the stable states in r²SCAN+rVV10 as single points on VASP's structures and spins, with its own PAW files and its own energies of the elements. It then searched each for a lower electronic state, with the spin free and the atoms held. The structures, the band edges, any change in a larger supercell and any hydrogen-like estimate are taken from the first calculation, so those aren't checked.", "levels_above_valence_band": {"(+1/−1)": {"VASP_eV": 0.27, "dft_eV": 0.27, "difference_as_percent_of_the_gap": 0.2}}, "formation_energy_from_the_elements_in_mid_gap": {"VASP_eV": -2.66, "dft_eV": -2.63, "difference_as_percent": 1.1}, "search_by_charge": {"+1": "It found no state more than 0.05 eV lower.", "−1": "It found no state more than 0.05 eV lower."}}}, "HSE06": {"method": {"name": "HSE06 supercell at one k-point, with the atoms relaxed from where r²SCAN+rVV10 left them after a search in PBEsol, and corrected for its size, with r²SCAN+rVV10's changes of energy in a larger supercell of 128 atoms", "program": "Our DFT code, after the semilocal runs in VASP 6.6.1, with our own scripts for the search, the relaxations and the size correction", "known_error": "As it's run here, against 9 measured levels of interstitials (all in Si or Ge), this method was 0.13 eV off on average, or 12% of the gap (28% at worst), where guessing mid-gap is 26% off. Any that it didn't find in the gap (2) count as at its edge. That missed our pass mark, since it lacked over a fifth of the levels. It gave no value for 1 more. The tests of the method as it's run here weren't blind: the calculation, and our rules for which values count, were refined after results on those cases had been seen, though nothing was fitted to them."}, "values": {"host_band_gap_eV": 2.32, "stable_charges": [1, -1], "transition_levels": [{"charges": "+1/-1", "above_valence_band_eV": 0.31, "below_conduction_band_eV": 2.02}]}, "second_code": {"method": "For a random sample, VASP repeated this study in HSE06 with its own PAW files, from the same structures of r²SCAN's, which it relaxed. It shares the host's gap, the step from the supercell's k-point to the valence-band top, the permittivity and r²SCAN's changes in a larger supercell. It tried only the spins that r²SCAN had, and made no search for a lower state.", "levels_above_valence_band": {"(+1/−1)": {"dft_eV": 0.31, "VASP_eV": 0.32, "difference_as_percent_of_the_gap": 0.7}}, "formation_energy_from_the_elements_in_mid_gap": {"dft_eV": -2.21, "VASP_eV": -2.25, "difference_as_percent": -1.5}}}, "DD-RSH-CAM": {"method": {"name": "DD-RSH-CAM supercell at one k-point, with the atoms relaxed from where r²SCAN+rVV10 left them after a search in PBEsol, and corrected for its size, with r²SCAN+rVV10's changes of energy in a larger supercell of 128 atoms", "program": "Our DFT code, after the semilocal runs in VASP 6.6.1, with our own scripts for the search, the relaxations and the size correction", "known_error": "As it's run here, against 9 measured levels of interstitials (all in Si or Ge), this method was 0.23 eV off on average, or 20% of the gap (54% at worst), and mostly too high, where guessing mid-gap is 26% off. Any that it didn't find in the gap (2) count as at its edge. That missed our pass mark, since it lacked over a fifth of the levels. It gave no value for 1 more. The tests of the method as it's run here weren't blind: the calculation, and our rules for which values count, were refined after results on those cases had been seen, though nothing was fitted to them."}, "values": {"host_band_gap_eV": 2.81, "stable_charges": [1, -1], "transition_levels": [{"charges": "+1/-1", "above_valence_band_eV": 0.43, "below_conduction_band_eV": 2.38}]}, "second_code": {"method": "For a random sample, VASP repeated this study in DD-RSH-CAM with its own PAW files, from the same structures of r²SCAN's, with the atoms held. It shares the host's gap before the atoms relax, the step from the supercell's k-point to the valence-band top, the permittivity and r²SCAN's changes in a larger supercell. It tried only the spins that r²SCAN had, and made no search for a lower state."}}}, "agreement": "The functionals r²SCAN+rVV10, HSE06 and DD-RSH-CAM agree that this defect can turn positive (a donor level) or negative (an acceptor level), and that it is stable at a charge of +1 and −1. A level counts here however deep it is, and needn't dope the crystal. The one level that can be compared is (+1/−1): r²SCAN+rVV10, HSE06 and DD-RSH-CAM put it 12%, 13% and 15% of the way up their gaps, and differ by 3% of the gap. These results aren't independent: the hybrids start from r²SCAN+rVV10's structures and spins, or from each other's, and try no other charge, and r²SCAN+rVV10 takes HSE06's band edges.", "formation_energy_from_the_elements_in_mid_gap": {"about": "The guest comes from its element at 0 K, and any atom that it replaces returns to its own, so no compound limits their chemical potentials. The Fermi level is in the middle of HSE06's gap, and each method has its own lowest charge there. The elements have r²SCAN's structures and magnetic orders in each method, but for weak moments and moves worth under 0.05 eV, and any change that r²SCAN found in a larger supercell is added in each. Unless it's noted otherwise, the r²SCAN and rev-vdW-DF2 values are VASP's, shifted by our DFT code's difference from it on single points in r²SCAN. The HSE06 value comes from the same code and supercells as its levels, with no dispersion forces. The rev-vdW-DF2 value comes from single points in VASP on r²SCAN's structures and spins, at each charge within 0.5 eV of the lowest in r²SCAN. HSE06's and rev-vdW-DF2's formation energies haven't been checked against measurements.", "r²SCAN+rVV10": {"program": "VASP, shifted towards our DFT code", "charge": -1, "energy_eV": -2.63}, "HSE06": {"program": "our DFT code", "charge": -1, "energy_eV": -2.21, "by_charge_with_fermi_level_at_valence_band_top_eV": {"+1": -1.66, "−1": -1.05}}, "rev-vdW-DF2": {"program": "VASP, shifted towards our DFT code", "charge": -1, "energy_eV": -2.45}, "agreement": {"on_the_sign": "they agree", "spread_eV": 0.42, "spread_as_percent_of_the_mean_size": 17}}, "explaining_quantities": {"about": "These are for the first supercell, and the charges that came out stable, except those whose energy is only an estimate. Each functional relaxes from the last one's structure, and stops once it's predicted to gain under 8 meV more (16 in r²SCAN, after its first step), so distances may be a few hundredths of an Å off its own minimum, or still the last one's. One k-point can split bonds that should be equal, by as much as 6% for a soft centre in a narrow gap, and so a splitting of that size doesn't show a real distortion. A guest's move off its site may be false too. Orbitals are Kohn–Sham ones at the supercell's one k-point, which misses the band edges, and count from that functional's own valence-band top with no correction for the cell's charge, so they aren't transition levels. The nearest atoms needn't all be bonded.", "host_band_edges_on_r²SCAN+rVV10's_structure_with_the_mean_potentials_aligned": {"r²SCAN+rVV10": {"valence_band_top_eV": 0.0, "conduction_band_bottom_eV": 1.84}, "HSE06": {"valence_band_top_eV": -0.28, "conduction_band_bottom_eV": 2.05}}, "host_static_permittivity_in_r²SCAN_principal_values": [10.3, 10.3, 10.3], "r²SCAN+rVV10": {"moments_and_shares": "within VASP's atomic spheres", "by_charge": {"+1": {"nearest_atoms_Å": {"Zn": [2.01, 3.23], "Te": [2.12, 3.12]}, "largest_move_of_a_host_atom_Å": 0.65, "the_cell's_moment_μB": 0, "highest_filled_orbital": {"eV": -0.23, "percent_on_the_guest": 1}, "lowest_empty_orbital": {"eV": 1.1, "percent_on_the_guest": 17}}, "-1": {"no_atom_moved_in_this_functional": true, "nearest_atoms_Å": {"Zn": [2.22, 2.24, 2.28, 2.8]}, "largest_move_of_a_host_atom_Å": 0.36, "the_cell's_moment_μB": 0, "highest_filled_orbital": {"eV": -0.04, "percent_on_the_guest": 0}, "lowest_empty_orbital": {"eV": 2.61, "percent_on_the_guest": 0}}}}, "HSE06": {"moments_and_shares": "Hirshfeld's and Voronoi's, in our DFT code", "by_charge": {"+1": {"nearest_atoms_Å": {"Zn": [2.01, 3.23], "Te": [2.1, 3.17]}, "largest_move_of_a_host_atom_Å": 0.69, "the_cell's_moment_μB": 0, "highest_filled_orbital": {"eV": -0.26, "percent_on_the_guest": 0}, "lowest_empty_orbital": {"eV": 1.74, "percent_on_the_guest": 14}}, "-1": {"no_atom_moved_in_this_functional": true, "nearest_atoms_Å": {"Zn": [2.22, 2.24, 2.28, 2.8]}, "largest_move_of_a_host_atom_Å": 0.36, "the_cell's_moment_μB": 0, "highest_filled_orbital": {"eV": -0.08, "percent_on_the_guest": 0}, "lowest_empty_orbital": {"eV": 3.15, "percent_on_the_guest": 0}}}}, "DD-RSH-CAM": {"moments_and_shares": "Hirshfeld's and Voronoi's, in our DFT code", "by_charge": {"+1": {"nearest_atoms_Å": {"Zn": [1.98, 3.2, 3.2], "Te": [2.05]}, "largest_move_of_a_host_atom_Å": 0.69, "the_cell's_moment_μB": 0, "highest_filled_orbital": {"eV": -0.26, "percent_on_the_guest": 0}, "lowest_empty_orbital": {"eV": 2.28, "percent_on_the_guest": 13}}, "-1": {"nearest_atoms_Å": {"Zn": [2.2, 2.22, 2.26, 2.79]}, "largest_move_of_a_host_atom_Å": 0.38, "the_cell's_moment_μB": 0, "highest_filled_orbital": {"eV": -0.07, "percent_on_the_guest": 0}, "lowest_empty_orbital": {"eV": 3.55, "percent_on_the_guest": 0}}}}}, "structure": {"host": {"relaxed_in": "r²SCAN+rVV10", "relaxed_by": "our DFT code", "cell": {"a": 6.081}, "sites": [["Zn", "4a", 0, 0, 0], ["Te", "4c", 0.25, 0.25, 0.25]], "starting_structure": "a measured one from the Crystallography Open Database"}, "defect_in_r²SCAN+rVV10": {"supercell_vectors_Å": [[9.122, 0.0, -9.122], [0.0, 9.122, -9.122], [9.122, 9.122, 0.0]], "the_16_nearest_atoms_from_the_guest_by_charge_Å": {"+1": [["Zn", 0.82, 1.64, -0.81], ["Te", -1.49, -0.24, 1.49], ["Te", 2.21, -0.06, -2.2], ["Zn", -2.75, -1.64, -0.42], ["Zn", 0.43, -1.64, 2.76], ["Te", -1.04, -2.97, -1.91], ["Te", 1.92, -2.97, 1.04], ["Te", -1.06, 2.95, -1.98], ["Te", 1.98, 2.95, 1.07], ["Zn", 0.48, -1.53, -3.52], ["Zn", 3.54, -1.53, -0.47], ["Zn", -2.61, 1.88, 2.61], ["Te", -4.11, -0.04, -1.97], ["Te", 1.97, -0.05, 4.11], ["Zn", -2.56, 1.44, -3.51], ["Zn", 3.52, 1.44, 2.57]], "-1": [["Zn", 1.37, 1.23, 1.24], ["Zn", -1.25, 1.24, -1.38], ["Zn", -1.26, -1.41, 1.26], ["Zn", 1.61, -1.63, -1.61], ["Te", 0.07, 3.08, -0.08], ["Te", -3.09, -0.1, -0.07], ["Te", 0.07, -0.11, 3.09], ["Te", 3.16, -0.13, -0.11], ["Te", 0.11, -0.13, -3.17], ["Te", 0.1, -3.19, -0.11], ["Zn", -1.46, 4.52, 1.46], ["Zn", -4.53, 1.44, 1.46], ["Zn", -1.47, 1.44, 4.53], ["Te", 3.04, 2.84, 2.87], ["Zn", 1.62, 4.51, -1.62], ["Zn", -4.51, -1.63, -1.62]]}}}, "notes": {"on all the methods": ["Charges from +1 to −1 were calculated, in a supercell of 54 atoms whose images lie 12.9 Å apart. There, at one mean-value k-point, away from Γ, VASP relaxed 52 defect structures with PBEsol, and then, with r²SCAN+rVV10, the best at each charge that the defect held. A relaxation stops, often at its first step in the second functional, once it is predicted to gain under 4 meV more in the first or 8 meV in the second (16 after its first step), and that gain is counted. One that runs out of steps may have up to 50 meV left. The size correction (after Kumagai and Oba) uses a static permittivity of 10.3. Of the structures in PBEsol, 36 began from random places, at charges of +1, 0 and −1, and four of these came to no usable end. Where PBEsol left other forms near the best there, the lowest few were relaxed in r²SCAN+rVV10 too. Last, five in PBEsol began from the best structure of a nearby charge. That stage found no clearly lower state that is counted. Since the first supercell's size can decide between close structures, two more of them, at charges of +1 and −1, were relaxed in r²SCAN+rVV10 in a larger one too. No clearly lower state came of that.", "Only its likeliest places and some random ones were calculated, so a lower one may have been missed.", "A guest that takes a host atom's site, and leaves that atom between the others, can count as this defect too, but the search often misses such forms. The values aren't compared with those of the two as separate defects, which may cost less.", "Only the nearest neighbours are listed, so longer bonds may be left out.", "Every value leaves out spin–orbit coupling, which in r²SCAN+rVV10 narrows the host's gap by 0.27 eV (15%).", "The host was relaxed with its symmetry kept. On a coarser k-mesh that both codes took, VASP's gap with the supercell's PAW files differs from our DFT code's in HSE06 by −0.140 eV (−6.0%), and in DD-RSH-CAM by −0.109 eV (−3.9%). The conduction-band bottom is set by our DFT code's gap, so depths below it from VASP's cells would change by as much against VASP's own.", "DD-RSH-CAM's share of exact exchange comes from the electronic permittivity in r²SCAN, and wasn't made self-consistent. Fitted to the screening in the random-phase approximation on r²SCAN's bands, its inverse range is 1.19 Å⁻¹.", "The search can still miss a lower structure. In 91 settled defects of a random sample, twelve further random starting structures at each charge that they held lowered the least energy at some Fermi level by over 0.1 eV in 11, in r²SCAN's first supercell. The median of those falls was 0.4 eV (17% of the gap), and the largest 1.9 eV. Counting unstable charges too, 27 of 424 states fell by over 0.1 eV. This record's values include no such further random structures.", "To scale any error here, 0.1 eV is 4.3% of this crystal's gap in HSE06. The tests and other runs of ours that the methods' notes cite mostly used earlier builds of the programs."], "on r²SCAN+rVV10": ["Aligned by the mean electrostatic potential, HSE06's valence-band top lies 0.28 eV below r²SCAN+rVV10's, and its conduction-band bottom 0.20 eV above r²SCAN+rVV10's, whose gap is 1.84 eV with the supercell's settings. Unless it is said below, a deep level stays put while those edges move, so its depth changes by that edge's shift.", "With r²SCAN+rVV10, VASP also relaxed the states that are stable or nearly so in a larger supercell, of 128 atoms whose images lie 17.2 Å apart, and corrected them likewise. That changed their energies by +0.23 eV at +1, +0.11 eV at 0 and −0.02 eV at −1. The results include those changes, while the structures are the first cell's. Any other charge takes the change of the nearest one that was repeated. Counting from the valence-band top, the first cell alone gave (+1/−1) at 0.39 eV. A still larger cell might move (+1/−1) by up to as much again, either way.", "The level (+1/−1) takes more than one electron at once (negative U), and there the charge 0 lies 0.19 eV higher by a hydrogen-like estimate.", "At a charge of −1, it has 3 Zn at 2.22 to 2.28 Å. At a charge of +1, it has 1 Zn at 2.01 Å and 1 Te at 2.12 Å.", "From its element at 0 K, whatever else that would form, it costs 3.41 eV less.", "F₂ is taken as no richer than at 1000 K and 1 bar, and all else is at 0 K. With the Fermi level less than 0.38 eV below the conduction-band bottom its energy is below zero, so it would form until it had pushed the Fermi level back.", "The chemical potentials rest on energies at 0 K in r²SCAN+rVV10, by our DFT code, of the elements, the host and any competing phases, each relaxed within its symmetry and searched for lower magnetic states in small cells. Those phases were picked from lists of known and predicted crystals by earlier calculations and learned potentials' estimates, so one may have been missed. Unmeasured cells that seem to be only the host with a little of the guest weren't counted."], "on HSE06": ["Our DFT code then relaxed the perfect cell and three of the defect's structures in HSE06, on the same lattice but without dispersion forces. The perfect cell's atoms hardly moved. The valence-band top is the perfect cell's highest level, moved by HSE06's step from its k-point to the true top, and the gap of 2.3 eV is HSE06's by our DFT code.", "At each structure's end our DFT code searched for a lower electronic state, with the net spin free. The atoms were held in that search, so it can miss a state that is lower only once they have moved. For the states that count it found none more than 0.03 eV lower.", "With r²SCAN+rVV10, VASP also relaxed the states that are stable or nearly so in a larger supercell, of 128 atoms whose images lie 17.2 Å apart, and corrected them likewise. That changed their energies by +0.23 eV at +1, +0.11 eV at 0 and −0.02 eV at −1. HSE06 wasn't run in that cell, and its energies at those charges are given the same changes. A still larger cell might move a level by up to as much again, either way. Any other charge takes the change of the nearest one that was repeated.", "As the Fermi level rises through the gap, the defect's charge goes from +1 to −1. (+1/−1) lies 0.31 eV above the valence-band top and 2.02 eV below the conduction-band bottom. It takes more than one electron at once (negative U), and there the charge 0 lies 0.23 eV higher by a hydrogen-like estimate.", "Counting from the valence-band top, the study from r²SCAN+rVV10's energies, in the same gap, has (+1/−1) at 0.27 eV.", "At a charge of −1, it has 3 Zn at 2.22 to 2.28 Å. At a charge of +1, it has 1 Zn at 2.01 Å and 1 Te at 2.10 Å.", "The defect's own relaxation in HSE06 gained 0.02 eV at +1, 0.01 eV at 0 and 0.00 eV at −1."], "on DD-RSH-CAM": ["Our DFT code then relaxed the perfect cell and three of the defect's structures in DD-RSH-CAM, on the same lattice but without dispersion forces. The perfect cell's atoms hardly moved. The valence-band top is the perfect cell's highest level, moved by DD-RSH-CAM's step from its k-point to the true top, and the gap of 2.8 eV is DD-RSH-CAM's by our DFT code. DD-RSH-CAM's share of exact exchange falls from 100% at short range to 13% at long range, which is the inverse of the crystal's electronic permittivity, and is half way between at 0.4 Å.", "At each structure's end our DFT code searched for a lower electronic state, with the net spin free. The atoms were held in that search, so it can miss a state that is lower only once they have moved. For the states that count it found none more than 0.03 eV lower.", "With r²SCAN+rVV10, VASP also relaxed the states that are stable or nearly so in a larger supercell, of 128 atoms whose images lie 17.2 Å apart, and corrected them likewise. That changed their energies by +0.23 eV at +1, +0.11 eV at 0 and −0.02 eV at −1. DD-RSH-CAM wasn't run in that cell, and its energies at those charges are given the same changes. A still larger cell might move a level by up to as much again, either way. Any other charge takes the change of the nearest one that was repeated.", "As the Fermi level rises through the gap, the defect's charge goes from +1 to −1. (+1/−1) lies 0.43 eV above the valence-band top and 2.38 eV below the conduction-band bottom. It takes more than one electron at once (negative U), and there the charge 0 lies 0.35 eV higher by a hydrogen-like estimate.", "Counting from the valence-band top, the study from r²SCAN+rVV10's energies, in HSE06's gap of 2.3 eV, has (+1/−1) at 0.27 eV. That puts (+1/−1) 2.06 eV below HSE06's conduction-band bottom.", "At a charge of −1, it has 3 Zn at 2.20 to 2.26 Å. At a charge of +1, it has 1 Zn at 1.98 Å and 1 Te at 2.05 Å, and two Te have formed a bond of 3.21 Å.", "The defect's own relaxation in DD-RSH-CAM gained 0.08 eV at +1, 0.04 eV at 0 and 0.02 eV at −1."]}, "run_times": ["HSE06 single point, with a search for lower states, in our DFT code (54 atoms): 402 s on 8 vCPUs (AMD EPYC).", "HSE06 relaxation, with a search for lower states, in our DFT code, 4 runs (54 to 55 atoms): 321 to 1,377 s each on 8 vCPUs (AMD EPYC, Intel Xeon).", "HSE06 band edges of the host in our DFT code (2 atoms): 24 s on 16 vCPUs (Intel Xeon).", "DD-RSH-CAM single point, with a search for lower states, in our DFT code (54 atoms): 551 s on 8 vCPUs (AMD EPYC).", "DD-RSH-CAM relaxation, with a search for lower states, in our DFT code, 4 runs (54 to 55 atoms): 254 to 4,636 s each on 8 vCPUs (AMD EPYC, Intel Xeon).", "DD-RSH-CAM band edges of the host in our DFT code (2 atoms): 31 s on 16 vCPUs (Intel Xeon).", "HSE06 single point of a reference in our DFT code (2 atoms): 5 s on 8 vCPUs (AMD EPYC).", "r²SCAN+rVV10 single point, with a search for lower states, in our DFT code, 3 runs (54 to 55 atoms): 113 to 120 s each on 8 vCPUs (Intel Xeon).", "r²SCAN+rVV10 single point of a reference in our DFT code (2 atoms): 4 s on 8 vCPUs (AMD EPYC)."]}